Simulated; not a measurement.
{"material": "amorphous Sb₂₄As₁₈Se₅₈", "nominal_atomic_percent": {"As": 18.0, "Sb": 24.0, "Se": 58.0}, "how_its_cells_were_made": "A learned potential (a NEP) cooled 6 melts of about 100 atoms (starting temperature 1200 K) at 0.7 K/ps, under 0.3 GPa, and another, PET-MAD, annealed them. VASP, in r²SCAN+rVV10 without spin, then relaxed each glass's atoms and volume at 0 K. The melts were cooled under a load, which was chosen to bring six trial glasses near their measured densities. So fast a quench leaves more disorder than a real glass has, and the composition may really crystallise or unmix.", "cell": "Number 5 of 6. One cell's values scatter about the glass's.", "atoms_in_the_cell": {"As": 18, "Sb": 24, "Se": 58}, "structure": {"method": "A learned potential's quench, last relaxed in r²SCAN+rVV10 by our DFT code.", "cubic_cell_side_angstrom": 14.446, "positions_angstrom": {"As": [[8.38, 5.25, 1.99], [8.33, 12.05, 10.19], [5.45, 6.23, 3.98], [10.98, 5.49, 9.12], [11.55, 3.5, 1.2], [2.41, 6.03, 5.62], [11.14, 11.46, 3.21], [10.11, 2.61, 3.1], [7.16, 6.94, 0.54], [13.78, 5.93, 2.68], [7.34, 13.5, 12.01], [9.56, 14.18, 12.88], [13.08, 0.06, 13.19], [10.96, 12.21, 7.53], [6.51, 12.75, 4.51], [7.61, 0.32, 7.38], [0.84, 7.85, 5.0], [11.42, 10.08, 10.42]], "Sb": [[14.23, 5.44, 10.88], [1.16, 2.99, 1.17], [7.85, 5.04, 9.7], [3.01, 11.62, 4.62], [3.64, 5.89, 0.46], [5.9, 13.14, 1.14], [7.62, 2.47, 13.83], [0.25, 13.77, 6.65], [5.4, 1.61, 10.45], [3.25, 2.99, 7.44], [2.39, 13.85, 0.19], [5.4, 2.33, 3.81], [1.18, 14.05, 10.51], [4.41, 5.24, 11.11], [2.5, 9.51, 7.98], [3.44, 10.64, 11.65], [11.95, 0.59, 3.52], [11.99, 2.07, 10.4], [12.88, 10.89, 14.1], [13.43, 3.21, 6.77], [8.61, 4.8, 6.05], [6.41, 8.45, 11.01], [1.42, 9.0, 1.1], [8.05, 10.2, 1.89]], "Se": [[1.27, 6.74, 14.2], [11.18, 7.87, 11.38], [10.39, 11.55, 0.91], [2.87, 2.22, 10.02], [2.94, 11.96, 7.26], [5.63, 10.55, 4.49], [13.21, 6.61, 4.91], [3.41, 3.98, 13.17], [1.71, 0.82, 2.37], [12.16, 4.22, 11.86], [11.69, 5.88, 1.45], [9.98, 13.65, 9.35], [0.36, 12.74, 4.38], [7.44, 12.46, 6.73], [9.13, 1.81, 11.66], [7.75, 6.79, 4.53], [13.36, 9.29, 1.7], [6.6, 11.7, 13.43], [4.34, 13.89, 4.71], [9.43, 4.38, 14.28], [4.14, 7.62, 12.12], [10.11, 6.63, 7.16], [5.31, 10.41, 9.73], [6.37, 3.21, 8.61], [6.32, 6.98, 8.87], [9.57, 9.82, 4.0], [3.63, 11.85, 1.38], [4.77, 0.75, 0.09], [10.72, 3.14, 8.32], [6.01, 8.38, 2.09], [14.22, 2.28, 9.05], [4.21, 7.65, 5.52], [8.85, 0.51, 0.64], [9.02, 8.43, 0.26], [0.63, 1.31, 12.47], [13.24, 6.07, 8.57], [1.13, 10.66, 13.61], [13.73, 3.49, 2.97], [2.29, 5.39, 7.95], [5.59, 14.25, 8.58], [10.26, 10.02, 8.29], [2.82, 4.47, 2.49], [1.37, 2.31, 5.79], [6.87, 5.07, 12.07], [3.45, 13.26, 11.63], [9.98, 13.46, 3.98], [1.33, 10.21, 10.17], [6.42, 3.79, 1.78], [7.52, 1.37, 4.99], [13.25, 12.05, 8.16], [12.35, 0.81, 6.16], [13.58, 13.21, 0.77], [10.78, 4.2, 4.74], [13.42, 12.83, 11.51], [9.57, 10.78, 11.82], [5.28, 4.3, 5.52], [13.4, 7.61, 12.12], [0.16, 9.19, 6.85]]}}, "density": {"method": "The volume that VASP's r²SCAN+rVV10 gave after the learned potential's quench.", "known_error": "It was about 4% under the measured density in 32 chalcogenide glasses and films.", "g_per_cm3": 4.88}, "thermal_conductivity": {"method": "Calculated by the harmonic theory of Allen and Feldman, in r²SCAN+rVV10 without spin, by our plane-wave PAW DFT code. That relaxed the cell's atoms again at its volume, to 0.003 eV/Å, and found its force constants by perturbation theory, at 300 eV and Γ. They were interpolated to 4×4×4 wavevectors, with the long-ranged forces of the Born charges. A mode's diffusivity sums its couplings to the others by the heat flux, and we gave that sum's delta function a Gaussian's standard deviation of 0.34 meV, which is four spacings of the lower half of the modes. The modes have Bose–Einstein statistics, and the structure is frozen at every temperature. Anharmonicity, the long free paths of sound waves, any electrons' heat and a film's interfaces are left out.", "known_error": "It usually reads low, and it failed its check on changes. For about 35 chalcogenide glasses and films at room temperature, it gave a median of about 0.75 of the measured value, and 0.6 to 1.15 for eight in ten. Most bulk selenides read about 0.7, as did Ge₂Sb₂Te₅, the best-measured film, while one laboratory's films and two Te-rich glasses mostly read high. It followed the changes among bulk Ge–Ga–Se glasses, but among like tellurides it did worse than assuming none. Other temperatures are unchecked, and many such glasses soften or crystallise below 600 K.", "at_300_k_w_per_m_k": 0.156, "along_x_y_and_z_at_300_k_w_per_m_k": [0.159, 0.172, 0.135], "by_temperature_w_per_m_k": {"100 K": 0.139, "150 K": 0.149, "200 K": 0.152, "250 K": 0.154, "300 K": 0.156, "400 K": 0.157, "500 K": 0.157, "600 K": 0.158}}, "dielectric_response": {"method": "Perturbation theory in r²SCAN+rVV10 by our DFT code, on one shifted k-point, with the ions' part from the harmonic modes at Γ. One soft mode can dominate that part in a cell.", "known_error": "These weren't checked against measurements, and defect levels in a quenched cell's gap can inflate them. In 99 chalcogenide cells the electronic constant was a median 6% above that of a method in VASP, and the static one 9%. In this cell, the program warned that the k-points may be too few for this response.", "electronic_dielectric_constant": 9.86, "static_dielectric_constant": 23.9, "mean_born_charges_e": {"As": 1.61, "Sb": 3.04, "Se": -1.76}}, "run_times": ["r²SCAN+rVV10 relaxation, perturbation theory with a field and Allen–Feldman sums in our DFT code (100 atoms): 1,131 s on 16 vCPUs (AMD EPYC)."]}